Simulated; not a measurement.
{"formula": "Li2GeF6", "space_group": "P4_2/mnm", "property": "point defect", "of": {"defect": "Ge vacancy"}, "method": {"name": "r²SCAN supercell at one k-point, searched from several starting structures in PBEsol, corrected for its size, and set against HSE06's band edges", "program": "VASP 6.6.1, with our DFT code for the band edges and the permittivity, and pydefect 0.10.1 for the correction"}, "notes": ["Charges from +2 to −4 were calculated, in a supercell of 90 atoms whose images lie 9.9 Å apart. There, at one mean-value k-point, away from Γ, VASP relaxed 51 defect structures with PBEsol, and then, with r²SCAN, the best at each charge that the defect held. A relaxation stops, often at its first step in the second functional, once it is predicted to gain under 4 meV more in the first or 8 meV in the second, and that gain is counted. One that runs out of steps may have up to 50 meV left. The size correction (after Kumagai and Oba) uses a static permittivity of 5.6 to 6.3 by axis.", "The remaining notes are on the crystal's structure and ground state.", "The gap of a halide in r²SCAN is typically 25 to 35% too narrow, by our tests."], "caution": "Some of these results are doubtful; see the notes after them.", "values": {"stable_charges": null, "transition_levels": null, "formation_energy_with_fermi_level_at_valence_band_top_eV": null, "formation_energy_with_fermi_level_in_mid_gap_eV": null}, "structure": {"cell": {"a": 4.558, "c": 8.756}, "sites": [["Li", "4e", 0, 0, 0.3384], ["Ge", "2a", 0, 0, 0], ["F", "4f", 0.2805, 0.2805, 0], ["F", "8j", 0.3096, 0.3096, 0.3493]], "relaxed_in": "r²SCAN", "starting_structure": "a calculated one from the Materials Project"}, "ground_state": {"method": "r²SCAN", "program": "our DFT code", "energy_above_hull_meV_per_atom": 0, "magnetic_order": "none"}, "notes_on_the_results": {"notes": ["The band edges are HSE06's, by our DFT code, 8.8 eV apart. Aligned by the mean electrostatic potential, HSE06's valence-band top lies 1.16 eV below r²SCAN's, and its conduction-band bottom 0.47 eV above r²SCAN's, whose gap is 7.19 eV with the supercell's settings. Unless it is said below, a deep level stays put while those edges move, so its depth changes by that edge's shift.", "The defect's levels aren't settled, since at a charge of +1, 0, −1 and −2 a run didn't finish or didn't settle.", "The study goes on without counting those runs of the defect, so none of the numbers below is settled. As the Fermi level rises through the gap, the defect's charge goes from +2 to +1, then 0, then −1, then −3, then −4. (+2/+1) lies 1.32 eV above the valence-band top and 7.49 eV below the conduction-band bottom. (+1/0) lies 2.17 eV above the valence-band top and 6.64 eV below the conduction-band bottom. (0/−1) lies 2.61 eV above the valence-band top and 6.20 eV below the conduction-band bottom. (−1/−3) isn't settled: it comes out 3.17 eV above the valence-band top and 5.64 eV below the conduction-band bottom, but would move towards the trapped hole's level by as much as that one is too deep, divided by its change of charge. The crossing (−1/−4) doesn't depend on that, and lies 4.25 eV above the valence-band top. (−3/−4) lies 6.41 eV above the valence-band top and 2.40 eV below the conduction-band bottom: its hole traps itself on a pair of F that were 3.13 Å apart. That comes from the closed shell's own orbital, counted from the band edge, which avoids the self-interaction that spreads such a carrier. This level moves with that edge, so HSE06's shift is no part of its depth.", "At a charge of −4, one Li atom nearby moves 1.8 Å towards the site, and then has 4 F at 1.74 to 1.85 Å, while 3 other Li atoms move 1.7 to 1.8 Å towards the site. At a charge of −1, with one unpaired electron and 85% of the atoms' spin on three F, one Li atom nearby moves 2.9 Å, into the empty site, and then has 4 F at 1.76 to 1.95 Å, and two F have formed a bond of 1.64 Å. At a charge of 0, with two unpaired electrons and 97% of the atoms' spin on four F, its 6 nearest F (at first 1.80 Å away) move by up to 0.1 Å outwards and 0.3 Å inwards, and two F have formed a bond of 1.42 Å. At a charge of +1, with one unpaired electron and 98% of the atoms' spin on two F, one F atom nearby moves 1.0 Å, and then has 1 F at 1.41 Å, while 2 other F atoms move 0.5 to 0.6 Å, and 4 atoms have between them formed 2 F–F bonds of 1.42 Å. At a charge of +2, one F atom nearby moves 1.0 Å, and then has 1 F at 1.42 Å, while 5 other F atoms move 0.5 to 0.9 Å, and 6 atoms have between them formed 3 F–F bonds of 1.41 Å. At a charge of −3 the defect has the trapped hole. It is shared by two F, which close from 3.13 to 2.07 Å and hold 53% and 44% of its orbital.", "Formation energy, not settled: 2.75 eV with the Fermi level in mid-gap (3.53 eV at the valence-band top and −12.87 eV at the conduction-band bottom), under the conditions of growth that favour the defect most, with a chemical potential, counted from the element at 0 K, of −9.67 eV for Ge, in equilibrium with F₂ gas at 1000 K and 1 bar and solid LiF from the Materials Project. Under the conditions that favour it least, it costs 9.67 eV more. Where the energy is below zero, the defect would form until it had moved the Fermi level.", "At a charge of −1 the defect can capture an electron from the conduction-band bottom, which frees 5.52 eV. Its luminescence isn't settled, since its levels aren't, so these numbers are only for information. The atoms then move, by 1.8 amu^½ Å in mass-weighted distance, and give 1.13 eV to phonons, so the emission peaks at 4.39 eV. Of that relaxation, 0.63 eV is the correction for the cell's size, mostly for the ions' polarisation beyond it. The motion and its forces are only those within the cell. By the forces that set off that motion, the phonons' mean energy is 62 meV, and so the Huang–Rhys factor is 18. That makes the band 0.62 eV wide at half its height in the cold, and 0.68 eV at 300 K. The two states' parabolas cross 4.3 eV up, which is the classical barrier to capture without light. Any error in HSE06's gap passes into these energies. This capture is at the level (−1/−2), 3.29 eV above the valence-band top and 5.52 eV below the conduction-band bottom. That isn't among the levels above, since the state at a charge of −2 misses being stable by 0.12 eV where it comes nearest. In that state, one Li atom nearby moves 3.0 Å, into the empty site, and then has 4 F at 1.75 to 1.96 Å, and two F have formed a bond of 1.65 Å.", "At a charge of +2, +1, 0, −1 and −2 at least one starting structure didn't settle, or rearranged the whole cell, and is left out. At a charge of −2 or above, the vacancy's holes can bond the anions around it in many ways. So further starting structures brought those anions together, or moved one towards the empty site. The most promising new structures, if any, were also relaxed in r²SCAN, and count where it finds them clearly lower. A still lower one isn't ruled out.", "Each charge's spin was chosen at a k-point that splits degenerate levels, and in PBEsol unless another came close there, so a higher one may be the true one. At a charge of −1 it has in effect become Li on Ge's site beside a vacancy of Li. No barrier to that change was calculated, so a plain vacancy may persist, with other levels. Only the nearest neighbours are listed, so longer bonds may be left out."], "on_the_method": {"known_error": "This sort of defect wasn't checked systematically, but donors' levels deeper than 0.1 eV were 0.4 eV from measured ones on average, and anion vacancies' 0.6 eV; formation energies were 0.5 eV off for Schottky and Frenkel pairs, nearly all in halides, and a like calculation of neutral oxygen vacancies was 0.8 eV off."}}, "run_times": {"this_property": ["Our DFT code, r²SCAN single point (18 atoms, 75 k-points): 6 s on 4 vCPUs (AMD EPYC).", "Our DFT code, HSE06 single point with band energies (18 atoms, 32 k-points, bands at 1 k-point): 19 s on 16 vCPUs (Intel Xeon).", "Our DFT code, r²SCAN single point with band energies (18 atoms, 128 k-points, bands at 4 k-points): 16 s on 4 vCPUs (Intel Xeon).", "Our DFT code, r²SCAN DFPT Γ-point phonons, permittivity and Born charges with their ground state (18 atoms, 75 k-points, further k-points of its own for the field's response): 36 s on 16 vCPUs (AMD EPYC).", "pydefect, finite-size charge corrections, 51 runs: 1 to 4 s each on 4 vCPUs, summing to 1.9 min.", "Its runs, timed or not, include those on the perfect crystal, and any on an element, but not those behind its hull of competing phases."]}}